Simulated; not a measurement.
{"formula": "Sr2MgIr", "space_group": "R3m", "property": "plasma frequency and Fermi velocity", "method": {"name": "r²SCAN+rVV10", "program": "The DFT code and BoltzTraP2 26.3.1", "known_error": "In our tests on 28 metals, its plasma frequencies missed the measured ones by 13% in the median and were mostly too high, most of all in the magnets Fe and FeSn, at 1.7 and 2.6 times the measured."}, "notes": ["BoltzTraP2 interpolated the bands from 169 irreducible k-points. The sums over the Fermi surface are at 300 K, without spin–orbit coupling. The plasma frequency is Drude's, unscreened. All electrons are taken to have one mean free path λ, which isn't calculated. Correlations that make electrons heavier are left out."], "structure": {"cell": {"a": 4.485, "c": 23.562}, "sites": [["Sr", "3a", 0, 0, 0], ["Sr", "3a", 0, 0, 0.1693], ["Mg", "3a", 0, 0, 0.4179], ["Ir", "3a", 0, 0, 0.7516]], "relaxed_in": "r²SCAN+rVV10", "starting_structure": "a calculated one from the Alexandria database"}, "values": {"plasma_frequency_eV": 3.64, "rms_fermi_velocity_1e5_m_per_s": 5.3, "resistivity_times_mean_free_path_1e-16_ohm_m2": 20.4, "lowest_plasma_frequency_eV": 3.55, "highest_plasma_frequency_eV": 3.81, "resistivity_times_mean_free_path_along_best_axis_1e-16_ohm_m2": 18.2, "resistivity_times_mean_free_path_along_worst_axis_1e-16_ohm_m2": 21.7}, "ground_state": {"method": "r²SCAN+rVV10", "program": "dft", "energy_above_hull_meV_per_atom": 73, "magnetic_order": "none"}, "notes_on_the_results": {"notes": ["The plasma frequency is 3.55 eV in the ab plane and 3.81 along c, with a root mean square of 3.64. On their own k-mesh, these sums have 0.62 states per eV and atom at the Fermi level.", "The resistivity times λ is 21.7 × 10⁻¹⁶ Ω m² in the ab plane and 18.2 along c, with a harmonic mean of 20.4."]}, "run_times": {"this_property": ["r²SCAN+rVV10 single point with band energies, 2 runs (4 atoms, 392 k-points): 13 s (bands at 66 k-points) and 22 s (bands at 169 k-points) on 4 vCPUs (AMD EPYC).", "r²SCAN+rVV10 single point with band energies (4 atoms, 392 k-points, bands at 320 k-points): 15 s on 16 vCPUs (AMD EPYC).", "BoltzTraP2, band interpolation and Boltzmann transport, 2 runs (4 atoms, 3 bands): 4 s (169 irreducible k-points) and 6 s (66 irreducible k-points) on 4 vCPUs (AMD EPYC).", "Together these used 7.0 vCPU-minutes."]}}